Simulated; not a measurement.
{"material": "amorphous Zn₆₃Ga₂₆In₁₁ oxide", "family": "amorphous oxide semiconductors", "design": {"base": "Zn", "second": "In", "second_percent": 11, "third": "Ga", "third_percent": 26, "fourth": null, "fourth_percent": 0}, "nominal_atomic_percent": {"Ga": 11.9, "In": 5.03, "O": 54.23, "Zn": 28.83}, "method": "One cell of this glass, which learned potentials quenched from the melt and DFT then relaxed. One cell's values scatter about the glass's. Springs kept the hot anions from pairing. So fast a quench leaves more disorder than a real glass has, and the composition may really crystallise or unmix. VASP then calculated the cells in r²SCAN+rVV10 at one k-point, without spin. A cell counts as relaxed if no force is over 0.15 eV/Å. A learned potential proposes how the ions follow a strain or a field, and directions in which it slides are pinned. That can leave one cell's modulus a fifth too high. The moduli are Voigt's averages, an upper bound. Neighbours are counted within 1.32 times the cation's usual distance to its three nearest anions, and their means are over the cations. The mean bond length averages each kind of bond's median. The formation energy is from the elements' crystals and molecules, whose runs had their own cutoff and k-meshes, with no correction. The electrons' responses are plain r²SCAN's. ε∞ is from our DFT code, by perturbation theory on a 3×3×3 mesh, with the cells as VASP had relaxed them. The ions' part of κ is VASP's, with Born charges from a finite field at one k-point. The spectrum is VASP's, of independent electrons on a 3×3×3 mesh, with the empty bands raised by HSE06's shift. Tauc's line is fitted where α is 30,000 to 200,000 per cm, and no gap is given where it ends well below the cells' lowest transitions. The index is at 633 nm, from our DFT code's ε∞, with that spectrum's dispersion.", "check_against_measurements": {"summary": "Against measurements on dense films and bulk glasses of oxides and oxynitrides, this method's mean error, and its root-mean-square error in a change, were: density 1% low and 5% (45 cases); Young's modulus 18% low and 21% (29 cases); index 1% high and 3% (34 cases); dielectric constant κ 3% low and 37% (76 cases); Tauc gap 13% low and 23% (31 cases, and 1 with no value). Over amorphous materials of all sorts, they were 1% high and 2% for 50 bond lengths, and 1% high and 13% for 53 coordination numbers. No formation energy or thermal conductivity was compared. Those cases had ε∞ from VASP's finite field at one k-point, so the index and κ with our DFT code's ε∞ haven't been compared with measurements.", "properties": {"density": {"bar": "met", "least_change_taken_as_resolved": "12%"}, "Young's modulus": {"bar": "missed, with an error in a change of 21% (23% among films), against a bar of 11% and 64% for predicting no change", "least_change_taken_as_resolved": "26%"}, "refractive index": {"bar": "missed, with an error in a change of 4.1% among films, against a bar of 3.5% and 19% for predicting no change", "least_change_taken_as_resolved": "7%"}, "dielectric constant κ": {"bar": "missed, with an error in a change of 37% (45% among films), against a bar of 15% and 90% for predicting no change", "least_change_taken_as_resolved": "57%"}, "mean bond length": {"bar": "missed, with an error in a change of 2.7% among films, against a bar of 2% and 22% for predicting no change", "least_change_taken_as_resolved": "4%"}, "mean coordination number": {"bar": "missed, with an error in a change of 13% (15% among films), against a bar of 10% and 69% for predicting no change", "least_change_taken_as_resolved": "17%"}}}, "atoms_in_the_cell": {"Ga": 11, "In": 5, "O": 52, "Zn": 28}, "density_g_per_cm3": 5.738, "youngs_modulus_gpa": 100.3, "mean_coordination": 4.432, "mean_bond_length_angstrom": 1.984, "formation_energy_ev_per_atom": -1.71, "static_dielectric_constant": 13.177, "refractive_index": 2.109, "bulk_modulus_gpa": 99.177, "shear_modulus_gpa": 37.666, "electronic_dielectric_constant": 4.189, "hse06_gap_between_levels_at_gamma_ev": 2.159, "failures": [], "structure_from_the_learned_potential": {"cubic_cell_side_angstrom": 10.562, "positions_angstrom": {"Ga": [[2.942, 1.823, 7.294], [6.562, 8.524, 6.613], [0.109, 5.696, 4.315], [8.71, 2.908, 4.756], [1.273, 7.791, 6.701], [9.469, 6.744, 1.588], [9.285, 1.349, 10.397], [10.312, 2.074, 7.49], [8.779, 9.988, 7.582], [2.228, 3.183, 4.783], [6.177, 1.272, 3.53]], "In": [[0.657, 9.562, 1.676], [7.656, 3.893, 1.573], [7.522, 6.898, 9.475], [2.199, 1.812, 10.499], [5.697, 8.852, 3.696]], "O": [[4.115, 3.072, 0.194], [3.483, 1.32, 8.998], [3.669, 3.925, 3.802], [6.214, 0.208, 10.244], [0.091, 6.484, 6.056], [1.98, 9.113, 5.554], [7.486, 7.953, 5.096], [6.849, 5.271, 2.979], [8.651, 8.621, 8.82], [3.221, 7.996, 10.111], [5.926, 2.744, 2.471], [6.239, 2.863, 8.126], [6.865, 2.365, 4.957], [9.831, 3.695, 8.215], [9.02, 2.522, 2.924], [0.201, 2.491, 0.279], [6.639, 5.209, 0.058], [9.299, 0.909, 8.59], [1.262, 1.065, 7.43], [1.154, 10.396, 10.362], [2.847, 6.705, 6.794], [9.639, 1.769, 5.81], [10.339, 9.912, 3.54], [9.562, 4.962, 1.085], [9.401, 6.854, 3.445], [7.982, 7.573, 0.857], [0.252, 7.717, 0.699], [4.714, 0.201, 3.73], [1.523, 6.498, 3.417], [7.022, 10.29, 7.042], [7.246, 10.392, 3.066], [5.796, 5.378, 5.622], [5.7, 8.442, 1.67], [0.741, 3.945, 3.957], [4.432, 5.389, 8.505], [7.802, 5.439, 8.011], [1.074, 8.194, 8.463], [2.598, 9.338, 2.375], [6.081, 7.855, 8.275], [4.334, 1.219, 6.299], [1.962, 1.376, 4.677], [3.892, 9.358, 7.951], [4.144, 5.972, 1.309], [9.908, 9.424, 6.261], [7.946, 2.596, 10.539], [2.472, 3.51, 6.603], [1.545, 5.124, 9.432], [9.157, 10.45, 0.938], [5.018, 8.598, 5.67], [4.146, 7.259, 3.691], [8.926, 4.695, 5.149], [2.229, 1.988, 2.014]], "Zn": [[5.455, 9.791, 8.905], [3.818, 8.052, 1.337], [5.672, 4.063, 4.164], [3.998, 3.015, 2.074], [6.131, 6.495, 1.614], [0.382, 2.955, 2.302], [4.614, 4.903, 10.338], [1.667, 6.893, 10.02], [10.293, 8.922, 9.669], [6.191, 1.541, 6.692], [9.006, 0.562, 2.861], [7.186, 9.62, 0.968], [2.352, 8.144, 3.934], [2.898, 0.544, 3.23], [7.838, 3.675, 8.951], [9.464, 5.271, 7.009], [5.389, 1.927, 9.751], [2.437, 9.631, 9.124], [3.704, 9.974, 6.093], [2.59, 5.007, 7.808], [10.522, 4.313, 10.045], [0.617, 0.196, 5.464], [4.314, 6.658, 5.53], [4.074, 7.366, 8.381], [7.573, 6.051, 4.613], [9.327, 8.536, 4.611], [5.887, 4.718, 7.424], [3.172, 5.664, 2.917]]}}, "structure_relaxed_by_dft": {"cubic_cell_side_angstrom": 10.503, "positions_angstrom": {"Ga": [[3.051, 1.818, 7.251], [6.684, 8.503, 6.842], [0.043, 5.667, 4.299], [8.729, 2.869, 4.723], [1.138, 7.89, 6.603], [9.421, 6.714, 1.525], [9.468, 1.31, 10.311], [10.41, 2.091, 7.407], [8.88, 9.976, 7.385], [2.217, 3.173, 4.781], [6.178, 1.155, 3.607]], "In": [[0.685, 9.522, 1.499], [7.592, 3.797, 1.554], [7.071, 6.745, 9.479], [2.324, 1.917, 10.467], [5.838, 8.67, 3.827]], "O": [[4.158, 3.119, 0.287], [3.637, 1.463, 8.957], [3.687, 3.932, 3.86], [5.936, 0.12, 10.341], [0.02, 6.491, 6.009], [2.061, 9.094, 5.433], [7.505, 7.872, 5.156], [6.785, 5.098, 3.056], [8.363, 8.32, 8.123], [3.334, 8.212, 10.023], [5.93, 2.564, 2.46], [6.273, 2.818, 8.14], [6.894, 2.344, 4.957], [9.881, 3.71, 8.126], [9.011, 2.502, 2.886], [0.301, 2.609, 0.285], [6.42, 5.205, 0.256], [9.339, 0.909, 8.482], [1.381, 1.005, 7.486], [1.152, 0.135, 10.326], [2.708, 6.718, 6.73], [9.74, 1.736, 5.732], [10.343, 9.834, 3.426], [9.403, 4.953, 1.003], [9.266, 6.808, 3.357], [8.266, 7.721, 0.393], [0.36, 7.613, 0.69], [4.731, 0.029, 3.817], [1.457, 6.496, 3.426], [7.192, 10.318, 6.718], [7.276, 10.243, 3.11], [5.763, 5.316, 5.676], [5.862, 8.2, 1.758], [0.748, 3.934, 3.92], [4.374, 5.429, 8.428], [7.726, 5.342, 8.083], [0.849, 8.154, 8.452], [2.608, 9.291, 2.296], [5.796, 7.969, 8.43], [4.418, 1.341, 6.168], [2.059, 1.363, 4.675], [3.503, 9.477, 7.808], [3.83, 6.028, 1.27], [10.079, 9.323, 6.149], [7.99, 2.491, 10.47], [2.337, 3.469, 6.625], [1.63, 5.195, 9.457], [9.116, 10.371, 0.896], [5.106, 8.486, 5.82], [4.212, 7.153, 3.712], [8.895, 4.658, 5.141], [2.285, 1.987, 2.058]], "Zn": [[4.721, 9.736, 9.248], [3.919, 8.143, 1.324], [5.67, 3.923, 4.292], [4.046, 2.976, 2.164], [5.745, 6.228, 1.883], [0.438, 2.926, 2.283], [4.368, 4.948, 10.26], [1.856, 6.992, 10.018], [9.721, 8.168, 9.516], [6.248, 1.486, 6.735], [8.984, 0.55, 2.786], [7.14, 9.563, 0.945], [2.399, 8.099, 3.854], [2.958, 0.502, 3.198], [7.963, 3.503, 8.832], [9.336, 5.352, 7.008], [5.492, 1.95, 9.803], [1.856, 9.877, 8.703], [3.822, 9.975, 5.935], [2.505, 5.03, 7.739], [0.005, 4.403, 9.985], [0.674, 0.166, 5.21], [4.304, 6.627, 5.591], [3.887, 7.473, 8.189], [7.489, 5.988, 4.658], [9.275, 8.488, 4.512], [5.828, 4.612, 7.453], [3.064, 5.603, 2.968]]}}, "run_times": ["r²SCAN response to a field in our DFT code, 4 runs (96 to 103 atoms): 26 to 35 s each on one H100."]}